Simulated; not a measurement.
{"step": "cyclo[CH2CH2CH2CH2CH2CH2CH2CH]* → cyclo[CH2CH2CH2CH2CH2CH2CHCH]* + H*", "face": "η₂-CuAl(001)", "about": "Part of a network of reactions for the thermal atomic layer deposition of CuAl on itself. The slab was cut from the crystal at rev-vdW-DF2's lattice (a = 12.064, b = 4.085, c = 6.914 Å), and is 11.3 Å thick, with its lowest 70% of atoms held and Al and Cu outermost. That cell is monoclinic, with β = 124.9°. In rev-vdW-DF2 it had the lowest surface energy of 43 endings of 6 low-index faces that aren't polar, each in its smallest cell, at chemical potentials midway between those of the film's equilibria with its two neighbouring solids. In rev-vdW-DF2's tests of this slab with Cl, CO and an adatom, a finer k-mesh than the energies' moved an energy of adsorption by up to 0.02 eV (1.6%), a wider cell (where the site was the same) by 0.01 eV (1.1%), and more held layers by 0.05 eV (3.6%), where the percentages are of those energies' mean size. The film is taken to be this form of the crystal, though it may grow in another, or be amorphous.", "method": "Plane-wave PAW DFT in our DFT code. rev-vdW-DF2 made the structures and vibrations, from starts that learned potentials proposed, and r²SCAN+rVV10, optB88-vdW and RPBE are single points on those structures. optB88-vdW is close kin to rev-vdW-DF2, so their agreement shows little, and RPBE has no dispersion, so it binds large fragments too weakly. A star marks what is adsorbed. Each fragment is alone in its cell on a clean face, where a film that grows is crowded and rough. Energies are electronic, with no zero-point energy unless they say so. The slab is Al60Cu55, with its lowest 80 atoms held, in a cell of 1.23 nm² by 30 Å, with a dipole correction. Its k-mesh is 2×2 shifted for structures and 3×3 shifted for energies, which are extrapolated from a Gaussian smearing of 0.2 eV. Each energy had a search for lower electronic states. rev-vdW-DF2's also tested for a magnet, and the other methods have spin only where it found one. Wavenumbers are with the slab held still, so by the reduced mass the stretch of a bond to one of its atoms is too low, by up to about half where that atom is much the lighter. Reactants and products are each at their lowest found, and apart, from runs that aren't among those timed here. Atoms count as bonded within 1.22 times the sum of their covalent radii plus 0.1 Å, and hollows of different stacking aren't told apart.", "search": "The learned potential PET-MAD began 18 scans and 40 guesses with the bonds half made, and refined the lowest, which it also tried at 24 other places. Another learned potential climbed from 32 copies of the lowest tops. DFT tried 4 of the lowest paths, and a lower one may exist. Moves between sites and conformers are taken to be faster than the step. One calculator jumped between all these structures, which is the likely cause of any warning on its trajectory's energy.", "known_errors": ["Against 15 barriers of small molecules on Ru, Rh, Ir and NiAl, derived from measurements (three are those of functionals that match molecular beams, one of them RPBE), the mean absolute error was 0.41 eV (46% of the mean size) in rev-vdW-DF2, 0.50 (55%) in r²SCAN+rVV10, 0.35 (39%) in optB88-vdW and 0.16 (18%) in RPBE. On average rev-vdW-DF2 put the 7 from the gas 0.56 eV (77%) too low, the 5 splittings on the surface 0.29 eV (31%) too low and the 3 recombinations 0.28 eV (22%) too high. In rev-vdW-DF2, 29 differences between them of over 0.2 eV (0.87 on average) were 58% off, and 86% had the right sign. So rev-vdW-DF2 missed our pass mark (0.2 eV and 25%, with differences under 50% off and 85% right in sign). RPBE met it. Trends between faces are barely tested. No measured case had a halogen, a precursor or a large ligand, or was on Mo or a silicide.", "A random 162 steps were searched again on PET-MAD alone, about three times as hard and from another seed. In rev-vdW-DF2 its top was over 0.1 eV lower (about 14% of a typical barrier) in 24, and that much higher in 11. Only 10 of the lower ones were converged saddles that lead to the products, and those were at most 0.5 eV lower.", "As a test of the program alone, VASP made r²SCAN+rVV10 single points on the same structures for 1099 steps of smaller fragments without spin. Its barriers differed from our DFT code's by a mean 0.004 eV (0.6% of their mean size), and by at most 0.03."], "outcome": "The top is a saddle that was converged on DFT's forces, with a negative curvature along its mode. DFT relaxations from its two sides gave the structures before and after it. Those could stop at 0.05 eV/Å, so either may be a shelf and no true minimum.", "top_above_the_reactants_eV": {"rev-vdW-DF2": 1.04, "r²SCAN+rVV10": 1.09, "optB88-vdW": 1.03, "RPBE": 0.96, "range": "0.13 eV, 13% of their mean size (0.06 eV without RPBE)"}, "reaction_energy_eV": {"rev-vdW-DF2": 0.17, "r²SCAN+rVV10": 0.3, "optB88-vdW": 0.08, "RPBE": 0.23, "range": "0.22 eV, 113% of their mean size (0.22 eV without RPBE)", "signs": "agree"}, "rates": {"about": "By transition-state theory, at kT/h over the highest in free energy of the top and the two sides, with no tunnelling, diffusion or count of equivalent paths. Where two fragments meet, a constant is per site, and is to be multiplied by both coverages. The adsorbate's atoms vibrate harmonically on a rigid slab, with imaginary modes and those under 50 cm⁻¹ raised to that, which understates the entropy of what is loosely bound.", "°C": [200, 300, 400], "forward": {"rev-vdW-DF2_zero_point_change_to_the_top_eV": -0.13, "rev-vdW-DF2_prefactor_over_the_top_at_300_°C_per_s": "7.8e+12", "log10_rate_constant_per_s": {"rev-vdW-DF2": [3.2, 4.9, 6.2], "r²SCAN+rVV10": [2.6, 4.5, 5.8], "optB88-vdW": [3.3, 5.0, 6.3], "RPBE": [3.9, 5.6, 6.7], "range": [1.3, 1.1, 0.9], "range_without_RPBE": [0.7, 0.5, 0.5]}}, "backward": {"rev-vdW-DF2_zero_point_change_to_the_top_eV": 0.03, "rev-vdW-DF2_prefactor_over_the_top_at_300_°C_per_s": "2.0e+13", "log10_rate_constant_per_s": {"rev-vdW-DF2": [3.7, 5.4, 6.6], "r²SCAN+rVV10": [4.6, 6.1, 7.2], "optB88-vdW": [2.9, 4.7, 6.0], "RPBE": [5.1, 6.6, 7.6], "range": [2.2, 1.9, 1.6], "range_without_RPBE": [1.7, 1.4, 1.2]}}}, "in_rev-vdW-DF2": {"apart": {"cyclo[CH2CH2CH2CH2CH2CH2CH2CH]*": "C to 1 Al", "cyclo[CH2CH2CH2CH2CH2CH2CHCH]*": "C to 1 Al (×2)", "H*": "H to 1 Al"}, "along_the_path": {"before": {"eV_against_the_top_on_the_structures_mesh": -0.84, "parting_C3–H5_Å": 1.13, "bonded": "C to 1 Al"}, "top": {"eV_against_the_top_on_the_structures_mesh": 0.0, "parting_C3–H5_Å": 1.9, "bonded": "C to 1 Al; H to 1 Al"}, "after": {"eV_against_the_top_on_the_structures_mesh": -0.31, "parting_C3–H5_Å": 2.89, "bonded": "H to 1 Al"}}, "at_the_top": {"bonds_to_the_slab_Å": {"C1–Al(s)": [2.34], "H5–Al(s)": [1.63]}, "own_bonds_Å": {"C1–C3": 1.39, "C3–C6": 1.5, "C6–C9": 1.55, "C9–C12": 1.53, "C12–C15": 1.54, "C15–C18": 1.53, "C1–C21": 1.52, "C18–C21": 1.54}, "bader_charge_e": -0.81, "bader_charges_e": {"C1": -0.34, "C3": -0.01, "C6": 0.05, "C9": 0.05, "C12": 0.04, "C15": 0.04, "C18": 0.05, "C21": 0.04}, "work_function_eV": {"clean": 4.09, "with_it": 3.55}, "largest_move_of_a_slab_atom_Å": 0.43, "wavenumbers_cm-1": "250i 28 38 56 98 116 151 188 236 246 275 353 401 441 494 528 545 625 714 742 755 814 843 857 876 923 957 968 974 1006 1055 1081 1103 1112 1160 1196 1203 1227 1240 1265 1283 1299 1323 1327 1337 1346 1360 1411 1425 1430 1437 1440 1448 1453 1637 2892 2911 2913 2916 2922 2924 2938 2947 2953 2957 2961 2968 2979 3046", "structure_Å": "C1 0.00 0.00 2.48; H2 0.28 1.07 2.52; C3 -1.29 -0.26 2.94; H4 -1.95 0.60 3.10; H5 -2.60 -0.46 1.58; C6 -1.73 -1.56 3.55; H7 -1.27 -2.41 3.02; H8 -2.82 -1.66 3.41; C9 -1.45 -1.68 5.07; H10 -2.02 -2.56 5.42; H11 -1.89 -0.81 5.58; C12 0.00 -1.84 5.51; H13 -0.01 -2.11 6.58; H14 0.46 -2.71 5.00; C15 0.89 -0.59 5.32; H16 1.51 -0.44 6.22; H17 0.25 0.30 5.26; C18 1.82 -0.65 4.11; H19 2.60 -1.41 4.28; H20 2.36 0.32 4.03; C21 1.14 -0.95 2.77; H22 0.78 -2.00 2.75; H23 1.91 -0.89 1.98; Al(s) 0.08 0.41 0.18; Al(s) -3.17 -1.10 0.18"}}, "run_times": ["a search for a fragment's poses with the learned potential PET-MAD (138 atoms): 1,187 s on 16 vCPUs (Intel Xeon).", "a search for a step's saddles with the learned potential PET-MAD (138 atoms): 2,618 s on 16 vCPUs (Intel Xeon).", "rev-vdW-DF2 search for a saddle and its ends in our DFT code, with the learned potential PET-MAD choosing the steps, 2 runs (138 atoms): 2,259 to 2,373 s each on 16 vCPUs (Intel Xeon).", "rev-vdW-DF2 relaxation of a slab in our DFT code (115 atoms): 109 s on 16 vCPUs (Intel Xeon).", "rev-vdW-DF2 single point on a slab in our DFT code, with a search for lower electronic states, 3 runs (115 to 138 atoms): 36 to 521 s each on 16 vCPUs (AMD EPYC).", "r²SCAN+rVV10 single point on a slab in our DFT code, with a search for lower electronic states, 2 runs (115 to 138 atoms): 228 to 259 s each on 16 vCPUs (AMD EPYC).", "optB88-vdW single point on a slab in our DFT code, with a search for lower electronic states, 2 runs (115 to 138 atoms): 135 to 168 s each on 16 vCPUs (Intel Xeon).", "RPBE single point on a slab in our DFT code, with a search for lower electronic states, 2 runs (115 to 138 atoms): 85 to 121 s each on 16 vCPUs (AMD EPYC, Intel Xeon).", "searches for saddles and their ends with a learned potential, and not DFT (138 atoms): 30 s on one shared H100.", "rev-vdW-DF2 force constants of an adsorbate by finite differences in our DFT code, 4 runs (138 atoms): 794 to 1,644 s each on 16 vCPUs (AMD EPYC, Intel Xeon)."]}